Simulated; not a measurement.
{"formula": "Nb4Zn", "space_group": "C2/m", "property": "relaxed structure and formation energy", "method": {"name": "r²SCAN", "program": "dft", "known_error": "On alloys and other crystals with few anions or none in our tests, it missed measured formation enthalpies by 0.05 eV per atom and volumes by 1.5% on average. Its competing phases and elements may have used any of our builds. Put on one zero, their energies agreed within 0.13 meV per atom in nine of ten, but about one magnetic run in fifty ended in another state."}, "notes": ["A learned potential took the relaxation's first steps, and DFT finished it. No distortion of lower symmetry was looked for, except any that an order of spins or orbitals brings, so the crystal may be unstable against one.", "The hull is built from a list of measured and predicted phases of these elements, in the same method. Most of those were relaxed by a learned potential and then loosely by DFT, which in a few left the potential's cell as it was.", "In our tests the cohesive energies of 22 transition metals missed by 0.4 eV per atom on average, and a compound carries its elements' errors in proportion.", "The states at the Fermi level are averaged over about 0.1 eV.", "A label such as Nb1 counts that element's sites, in the structure's order.", "The formation energy is relative to bcc Nb and hcp Zn.", "Our list of phases has no other structure of this formula, so none was compared."], "values": {"formation_energy_eV_per_atom": 0.024, "energy_above_hull_meV_per_atom": 100, "cohesive_energy_eV_per_atom": 5.42, "band_gap_eV": 0.0, "states_at_fermi_level_per_eV_per_atom": 0.96, "unenhanced_sommerfeld_coefficient_mJ_per_K2_per_mol_of_atoms": 2.26, "density_g_per_cm3": 8.35, "volume_Å3_per_atom": 17.38, "magnetic_order": "none", "dimensions_of_bonding": 3, "is_polar": false, "nearest_neighbours_Å": {"Nb–Nb": 2.73, "Zn–Zn": 2.73}, "neighbours": {"Nb1": "12 Nb at 2.73 to 3.28 Å and 1 Zn at 2.86 Å", "Nb2": "10 Nb at 2.73 to 3.27 Å and 4 Zn (2 at 2.87 and 2 at 3.25 Å)", "Zn": "2 Zn at 2.73 Å and 12 Nb (6 at 2.86 to 2.87 and 6 at 3.25 to 3.32 Å)"}, "lowest_mixture_of_other_formulas": [{"formula": "Nb", "share_of_atoms": 0.629}, {"formula": "Nb6Zn7", "space_group": "R-3m", "share_of_atoms": 0.371, "formation_energy_eV_per_atom": -0.204, "structure_is_from": "the Materials Project"}], "energy_above_that_mixture_meV_per_atom": 100}, "structure": {"cell": {"a": 13.612, "b": 4.718, "c": 2.726, "beta": 97.06}, "sites": [["Nb", "4i", 0.2021, 0, 0.8157], ["Nb", "4i", 0.4015, 0, 0.5961], ["Zn", "2a", 0, 0, 0]], "relaxed_in": "r²SCAN", "before_relaxation": {"source": "a calculated one from the Alexandria database", "space_group": "C2/m", "cell": {"a": 13.649, "b": 4.73, "c": 2.765, "beta": 97.06}, "sites": [["Nb", "4i", 0.2025, 0, 0.8159], ["Nb", "4i", 0.4008, 0, 0.5922], ["Zn", "2a", 0, 0, 0]]}}, "notes_on_the_results": {"notes": ["No lower state came from starting with parallel or opposed spins."]}, "run_times": {"relaxation_and_ground_state": ["The learned potential PET-MAD, first guess at the structure, which DFT may not use (5 atoms): 15 s on 4 vCPUs (AMD EPYC).", "r²SCAN single point, 11 runs (5 atoms): from 8 s (360 k-points, light settings) to 25 s (1,080 k-points) on 4 vCPUs (Intel Xeon), summing to 3.2 min.", "r²SCAN single point, 2 runs (10 atoms, spin-polarised, light settings): 5 s (192 k-points) and 11 s (200 k-points) on 16 vCPUs.", "r²SCAN relaxation, 2 runs (5 atoms): 9 s (448 k-points, 7 steps) and 9 s (1,080 k-points, 6 steps) on 16 vCPUs.", "r²SCAN single point with band energies (5 atoms, 540 k-points, bands at 671 k-points): 12 s on 16 vCPUs (Intel Xeon).", "Together these used 26 vCPU-minutes."]}}